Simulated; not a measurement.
{"formula": "InCrTe4", "space_group": "C2/m", "property": "Bader charges", "method": {"name": "r²SCAN+rVV10, with Bader's analysis of the density", "program": "our DFT code", "known_error": "In our tests on over 100 crystals, our DFT code's and VASP's mean charges of an element differed by 0.01 e in the median, and by about 0.3 e at most, in perchlorates, where our DFT code's match a calculation with all the electrons."}, "notes": ["Sites are numbered by element in the order of the structure's list, and are given only where an element's atoms differ by 0.05 e or more.", "A Bader charge is not an oxidation state: in a salt it's usually smaller, and in an alloy it also counts how the atoms share the space.", "Our own script averages the atoms' charges, and gives any maximum of the density on a bond between two like atoms of a non-metal or metalloid to those atoms.", "Electrons between the atoms, as in an electride, count as an atom's unless the density has a maximum there.", "The values leave out spin–orbit coupling.", "The remaining notes are on the crystal's structure and ground state.", "r²SCAN+rVV10 can give a metal moments that are too large, or that the real one lacks, and can choose the wrong order."], "structure": {"cell": {"a": 13.334, "b": 4.082, "c": 7.328, "beta": 122.26}, "sites": [["In", "2a", 0, 0, 0], ["Cr", "2d", 0, 0.5, 0.5], ["Te", "4i", 0.1299, 0, 0.7785], ["Te", "4i", 0.3576, 0, 0.6668]], "relaxed_in": "r²SCAN+rVV10", "starting_structure": "a calculated one from the Alexandria database"}, "values": {"mean_charges_e": {"In": 0.74, "Cr": 0.96, "Te": -0.43}, "charges_of_unlike_sites_e": {"Te1": -0.48, "Te2": -0.37}, "mean_basin_volumes_Å3": {"In": 20.4, "Cr": 12.6, "Te": 33.9}}, "ground_state": {"method": "r²SCAN+rVV10", "program": "our DFT code", "energy_above_hull_meV_per_atom": 98, "magnetic_order": "antiferromagnetic"}, "run_times": {"this_property": ["Our DFT code, r²SCAN+rVV10 single point with Bader charges (12 atoms, 270 k-points, spin-polarised): 56 s on 16 vCPUs (Intel Xeon)."]}}